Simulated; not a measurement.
{"property": "core-level binding energies and their shifts (XPS)", "surface": "bare Mo(110)", "species": "PhSH (benzenethiol), adsorbed whole. Its S is bonded to 2 Mo of the surface; 5 of its C are each bonded to 1 Mo of the surface; 1 of its C is bonded to 2 Mo of the surface.", "structure_from": "r²SCAN+rVV10 in our DFT code relaxed it, after a search with a learned potential. It's the lowest structure found in which the adsorbate stays whole, but the search also met a lower product of a reaction. In that functional it lies at -3.80 eV from the clean slab and the free adsorbate.", "series": ["Core levels after adsorption of H2S and the thiols, RSH, on bare Mo(110), changing the group R", "Core levels after adsorption of substituted benzenes on bare Mo(110), changing the substituent", "Core levels after adsorption of PhSH on the close-packed faces of bare metals, changing the metal", "Core levels after adsorption of PhSH on the metals, nitrides and oxides that meet in selective deposition, changing the surface"], "slab": "The slab was cut from the bulk crystal, with 4 atomic layers. The lowest 2 are held at the bulk's places. Here its cell has 64 Mo, S, 6 C and 6 H in all, on 1.12 nm², which makes 0.89 of the added species per nm².", "definition": "A binding energy is the energy that takes one electron out of that atom's core shell, with the other electrons relaxed and the nuclei held, as in the main line of an X-ray photoelectron spectrum (XPS). It counts from the Fermi level. For a shift from a gas, the clean face's work function is added. A shift is this line less the other, so that a positive one is a higher binding energy. Its initial-state part is the change in the depth of the shell's Kohn–Sham level without a hole, and its final-state part is the rest, which is negative where the hole is better screened. Satellites, multiplets and vibrations are left out.", "method": "Plane-wave PAW DFT in VASP 6.6.1, in r²SCAN, RPBE and PBEsol, all on that one structure, with a cutoff of 450 eV, real-space projectors, Gaussian smearing of 0.15 eV, a Γ-centred 3×3 mesh, and the Coulomb kernel cut off across the vacuum. The PAW files are Mo_sv, S_GW, C and H. Each energy is the difference of two self-consistent total energies, with and without the hole (ΔSCF). The hole is spherical and has no spin, and the rest of the core is frozen. The runs have no spin. The electron goes to the Fermi level. Our own classical correction, for a charge and its mirror image with the calculated dipole, takes out the repulsion of the hole's periodic images. Charges are Bader's, from critic2, and count the hole's own. They're only a rough guide to a shift, since a hole makes its atom's basin swell, and the border between two atoms of one element moves easily. So a species' gain of Bader electrons overstates what the hole draws from the slab, most of all where its atom is bonded to the surface. A bond here is a distance within about 0.4 Å of the sum of two covalent radii.", "scale": "The calculation gives only differences, so each functional is made to match one measured line of each element, which no shift depends on: S 2p3/2 at 170.2 eV in H2S gas (as given by Jolly, 1980); C 1s at 290.84 eV in CH4 gas (as given by Wang and Chong, 2025); Mo 3d5/2 at 227.9 eV from the Fermi level in molybdenum (as given by the X-Ray Data Booklet).", "known_errors": "Our lab check was on faces of metals, clean and with atoms or small molecules. r²SCAN missed 19 measured shifts of the substrate's own top atoms by 0.07 eV on average, or 20% of their mean size (RPBE by 0.06 eV and PBEsol by 0.06 eV), and by 0.1 at most, and had the right sign in 15 of the 15 of 0.2 eV or more. It missed 34 binding energies by 0.20 eV on average, or 0.05% (RPBE by 0.26 eV and PBEsol by 0.27 eV), and by 0.7 at most. In a change of those from one species or surface to another it missed by 0.29 eV, or 23% of the changes' mean size. That met our own marks. It had no case like this one, with such a species on this sort of substrate, so these values' errors may be larger. On the molecules by which we chose the PAW files, r²SCAN's shifts differed on average from those of all-electron PySCF, whose whole core relaxes, by 0.29 eV for S (6%; 6 molecules; 0.05 eV in the final-state part alone), 0.05 eV for C (1%; 10 molecules; 0.03 eV in the final-state part alone) and 0.17 eV for Mo (3%; 4 molecules; 0.04 eV in the final-state part alone). In tests on Al, Cu or Ru, a line moved by 0.02 eV on average and 0.07 at most with the holes twice as far apart, at the same coverage (6 holes, in PBEsol); by 0.01 eV on average and 0.02 at most with a finer k-mesh (6 holes, in PBEsol); by 0.04 eV on average and 0.14 at most with a cutoff of 600 eV and exact projectors (6 holes, in r²SCAN). At the top of a tall species the holes' distance moved one by 0.11 eV. No thicker slab of a metal was tested. No shift of a surface species from a free molecule was checked against measurements, and such a one also has the error of the face's vacuum level. The lines are for this coverage, and include the field of the species in the other cells. In three PBEsol tests outside metals, a quarter of the coverage moved a line by 0.14 to 0.37 eV, or 14 to 27% of the species' change to the vacuum level. A line also depends on its structure: bonds 0.02 Å shorter moved one molecule's Hf 4f by 0.22 eV.", "substrate": {"about": "Its own lines are of a hole in a supercell of 64 atoms of the bulk crystal, at the slab's calculated lattice. The scales' crystals have lattices of their own, so even a pure metal's line can differ a little from the one that sets its scale.", "binding_energy_eV": {"Mo 3d5/2": {"r²SCAN": 227.9, "RPBE": 227.9, "PBEsol": 227.9}}, "clean_face's_work_function_eV": {"r²SCAN": 4.63, "RPBE": 4.45, "PBEsol": 4.74}, "work_function_with_the_species_in_r²SCAN_eV": 3.75}, "lines": [{"line": "S 2p3/2", "atom": "S1", "which_is": "S in PhSH, bonded to H and C, and to 2 Mo of the surface", "atoms_like_it_with_itself": 1, "bond_lengths_ang": {"H": [1.38], "C": [1.78], "surface Mo": [2.43, 2.52]}, "height_over_the_clean_face's_outermost_heavy_atom_ang": 2.0, "binding_energy_eV": {"r²SCAN": 164.13, "RPBE": 164.09, "PBEsol": 164.12}, "shifts": [{"from": "free PhSH's S bonded to H and C", "eV": {"r²SCAN": -0.64, "RPBE": -0.82, "PBEsol": -0.57}, "initial-state_part_in_r²SCAN_eV": 2.44, "final-state_part_in_r²SCAN_eV": -3.08}], "in_r²SCAN": {"bader_charge_without_and_with_the_hole_e": [-0.2, -0.36], "species'_gain_of_bader_electrons_with_the_hole": 0.85, "correction_for_the_hole's_images_already_included_eV": 0.0}}, {"line": "C 1s", "atom": "C2", "which_is": "C in PhSH, bonded to H and 2 C, and to 2 Mo of the surface", "atoms_like_it_with_itself": 1, "bond_lengths_ang": {"H": [1.1], "C": [1.46, 1.46], "surface Mo": [2.46, 2.48]}, "height_over_the_clean_face's_outermost_heavy_atom_ang": 2.0, "binding_energy_eV": {"r²SCAN": 284.62, "RPBE": 284.63, "PBEsol": 284.75}, "shifts": [{"from": "free PhSH's C bonded to H and 2 C (the one at 290.24 eV in r²SCAN, 1.39 and 1.40 Å from its heavy neighbours)", "eV": {"r²SCAN": -0.99, "RPBE": -1.06, "PBEsol": -0.83}, "initial-state_part_in_r²SCAN_eV": 1.86, "final-state_part_in_r²SCAN_eV": -2.85}], "in_r²SCAN": {"bader_charge_without_and_with_the_hole_e": [-0.26, -1.22], "species'_gain_of_bader_electrons_with_the_hole": 0.84, "correction_for_the_hole's_images_already_included_eV": 0.0}}, {"line": "C 1s", "atom": "C3", "which_is": "C in PhSH, bonded to H and 2 C, and to Mo of the surface", "atoms_like_it_with_itself": 3, "bond_lengths_ang": {"H": [1.08], "C": [1.44, 1.46], "surface Mo": [2.2]}, "height_over_the_clean_face's_outermost_heavy_atom_ang": 2.3, "binding_energy_eV": {"r²SCAN": 284.07, "RPBE": 284.08, "PBEsol": 284.18}, "shifts": [{"from": "free PhSH's C bonded to H and 2 C (the one at 290.37 eV in r²SCAN, 1.39 and 1.39 Å from its heavy neighbours)", "eV": {"RPBE": -1.73, "PBEsol": -1.52}, "initial-state_part_in_r²SCAN_eV": 1.09, "final-state_part_in_r²SCAN_eV": -2.75}], "in_r²SCAN": {"bader_charge_without_and_with_the_hole_e": [-0.19, -1.25], "species'_gain_of_bader_electrons_with_the_hole": 0.86, "range_of_the_like_atoms'_initial-state_shifts_from_this_one_eV": [-0.02, 0.45], "correction_for_the_hole's_images_already_included_eV": 0.0}}, {"line": "C 1s", "atom": "C4", "which_is": "C in PhSH, bonded to H and 2 C, and to Mo of the surface", "atoms_like_it_with_itself": 1, "bond_lengths_ang": {"H": [1.1], "C": [1.44, 1.46], "surface Mo": [2.46]}, "height_over_the_clean_face's_outermost_heavy_atom_ang": 2.1, "binding_energy_eV": {"r²SCAN": 284.86, "RPBE": 284.85, "PBEsol": 284.96}, "shifts": [{"from": "free PhSH's C bonded to H and 2 C (the one at 290.28 eV in r²SCAN, 1.39 and 1.40 Å from its heavy neighbours)", "eV": {"r²SCAN": -0.79, "RPBE": -0.89, "PBEsol": -0.66}, "initial-state_part_in_r²SCAN_eV": 2.01, "final-state_part_in_r²SCAN_eV": -2.8}], "in_r²SCAN": {"bader_charge_without_and_with_the_hole_e": [-0.26, -1.24], "species'_gain_of_bader_electrons_with_the_hole": 0.85, "correction_for_the_hole's_images_already_included_eV": 0.0}}, {"line": "C 1s", "atom": "C5", "which_is": "C in PhSH, bonded to 2 C and S, and to Mo of the surface", "atoms_like_it_with_itself": 1, "bond_lengths_ang": {"C": [1.44, 1.46], "S": [1.78], "surface Mo": [2.19]}, "height_over_the_clean_face's_outermost_heavy_atom_ang": 2.2, "binding_energy_eV": {"r²SCAN": 284.74, "RPBE": 284.73, "PBEsol": 284.88}, "shifts": [{"from": "free PhSH's C bonded to 2 C and S", "eV": {"r²SCAN": -1.78, "RPBE": -1.84, "PBEsol": -1.63}, "initial-state_part_in_r²SCAN_eV": 1.15, "final-state_part_in_r²SCAN_eV": -2.93}], "in_r²SCAN": {"bader_charge_without_and_with_the_hole_e": [-0.29, -1.24], "species'_gain_of_bader_electrons_with_the_hole": 0.97, "correction_for_the_hole's_images_already_included_eV": 0.0}}, {"line": "Mo 3d5/2", "atom": "Mo6", "which_is": "surface Mo bonded to 10 Mo, and to 3 C of the species", "atoms_like_it_with_itself": 1, "bond_lengths_ang": {"Mo": "2.66 to 3.12", "species C": [2.19, 2.46, 2.46]}, "height_over_the_clean_face's_outermost_heavy_atom_ang": 0.0, "binding_energy_eV": {"r²SCAN": 227.69, "RPBE": 227.7, "PBEsol": 227.7}, "shifts": [{"from": "the substrate's own line", "eV": {"r²SCAN": -0.21, "RPBE": -0.2, "PBEsol": -0.2}, "initial-state_part_in_r²SCAN_eV": -0.15, "final-state_part_in_r²SCAN_eV": -0.06}], "in_r²SCAN": {"bader_charge_without_and_with_the_hole_e": [0.31, -0.15], "correction_for_the_hole's_images_already_included_eV": 0.0}}, {"line": "Mo 3d5/2", "atom": "Mo7", "which_is": "surface Mo bonded to 10 Mo, and to 2 C of the species", "atoms_like_it_with_itself": 1, "bond_lengths_ang": {"Mo": "2.72 to 3.18", "species C": [2.29, 2.6]}, "height_over_the_clean_face's_outermost_heavy_atom_ang": 0.1, "binding_energy_eV": {"r²SCAN": 227.76, "RPBE": 227.74, "PBEsol": 227.75}, "shifts": [{"from": "the substrate's own line", "eV": {"r²SCAN": -0.14, "RPBE": -0.15, "PBEsol": -0.15}, "initial-state_part_in_r²SCAN_eV": -0.03, "final-state_part_in_r²SCAN_eV": -0.11}], "in_r²SCAN": {"bader_charge_without_and_with_the_hole_e": [0.24, -0.21], "correction_for_the_hole's_images_already_included_eV": 0.0}}, {"line": "Mo 3d5/2", "atom": "Mo8", "which_is": "surface Mo bonded to 10 Mo, and to S of the species", "atoms_like_it_with_itself": 2, "bond_lengths_ang": {"Mo": "2.63 to 3.18", "species S": [2.43]}, "height_over_the_clean_face's_outermost_heavy_atom_ang": 0.0, "binding_energy_eV": {"r²SCAN": 227.67, "RPBE": 227.67, "PBEsol": 227.67}, "shifts": [{"from": "the substrate's own line", "eV": {"r²SCAN": -0.22, "RPBE": -0.23, "PBEsol": -0.23}, "initial-state_part_in_r²SCAN_eV": -0.14, "final-state_part_in_r²SCAN_eV": -0.08}], "in_r²SCAN": {"bader_charge_without_and_with_the_hole_e": [0.14, -0.32], "range_of_the_like_atoms'_initial-state_shifts_from_this_one_eV": [0.0, 0.14], "correction_for_the_hole's_images_already_included_eV": 0.0}}, {"line": "Mo 3d5/2", "atom": "Mo9", "which_is": "surface Mo bonded to 10 Mo, and to C of the species", "atoms_like_it_with_itself": 2, "bond_lengths_ang": {"Mo": "2.63 to 3.17", "species C": [2.48]}, "height_over_the_clean_face's_outermost_heavy_atom_ang": 0.0, "binding_energy_eV": {"r²SCAN": 227.7, "RPBE": 227.69, "PBEsol": 227.7}, "shifts": [{"from": "the substrate's own line", "eV": {"r²SCAN": -0.19, "RPBE": -0.2, "PBEsol": -0.2}, "initial-state_part_in_r²SCAN_eV": -0.08, "final-state_part_in_r²SCAN_eV": -0.11}], "in_r²SCAN": {"bader_charge_without_and_with_the_hole_e": [0.11, -0.33], "range_of_the_like_atoms'_initial-state_shifts_from_this_one_eV": [0.0, 0.15], "correction_for_the_hole's_images_already_included_eV": 0.0}}], "agreement_of_the_functionals": {"shifts_whose_sign_they_agree_on": 9, "shifts_whose_sign_they_disagree_on": 0, "their_mean_span": "0.13 eV, or 18% of the shifts' mean size"}, "clean_face's_top_atoms'_binding_energies_in_r²SCAN_eV": ["Mo bonded to 10 Mo, 0.0 Å deep: 227.71", "Mo bonded to 14 Mo, 2.1 Å deep: 228.03"], "structure": {"about": "In Å, with z along the outward normal. The atoms with lines are numbered, and the rest of the species and the slab's nearest atoms follow.", "cell_ang": [[10.891, 0.0, 0.0], [-3.63, 10.268, 0.0], [0.0, 0.0, 20.0]], "atoms": ["S1 0.00 0.00 0.00", "C2 1.64 2.29 0.02", "C3 -0.61 4.08 0.34", "C4 -0.81 2.66 0.09", "C5 0.30 1.75 0.19", "Mo6 0.28 1.91 -1.99", "Mo7 2.07 4.45 -1.87", "Mo8 1.26 -0.76 -1.93", "Mo9 3.04 1.82 -1.97", "C 0.74 4.58 0.36", "C 1.87 3.71 0.29", "H 0.15 -0.51 1.28", "H -1.81 2.26 0.34", "H -1.38 4.64 0.86", "H 0.89 5.57 0.77", "H 2.78 3.99 0.80", "H 2.47 1.61 0.27", "Mo -0.65 4.50 -1.82", "Mo -2.49 1.96 -1.97", "Mo -1.52 -0.63 -1.90", "Mo 2.11 0.62 -4.11", "Mo 2.10 -3.25 -1.98", "Mo 3.91 -0.67 -1.96", "Mo -0.62 0.58 -4.11", "Mo 1.20 3.20 -4.12", "Mo 0.27 -1.96 -4.10", "Mo 3.91 3.19 -4.09", "Mo 5.73 1.89 -1.96", "Mo 1.18 7.03 -1.98", "Mo 4.82 4.45 -1.97", "Mo 3.02 5.75 -4.11", "Mo -1.53 3.17 -4.11", "Mo 3.01 -1.96 -4.12", "Mo 4.83 0.61 -4.12", "Mo -0.63 -3.25 -1.98", "Mo 0.31 5.74 -4.12", "Mo 3.92 7.03 -1.97", "Mo -3.39 4.48 -1.98"]}, "run_times": ["the ground state of a slab in VASP, in PBEsol and then RPBE and then r²SCAN (77 atoms): 2,302 s on 16 vCPUs (Intel Xeon).", "a core hole of a slab in VASP, in PBEsol and then RPBE and then r²SCAN, 9 runs (77 atoms): 2,232 to 4,027 s each on 16 vCPUs (AMD EPYC, Intel Xeon)."]}